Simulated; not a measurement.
{"formula": "CoZn6", "space_group": "Cmmm", "property": "electric field gradients and quadrupole couplings", "method": {"name": "r²SCAN", "program": "dft", "known_error": "In our tests on 74 crystals, none a known magnet or with a U, 83 quadrupole couplings lay typically 10% from the measured ones, but small ones can be far off, and in four salts with nearly degenerate d orbitals Fe's Mössbauer splittings were mostly 1.6 to 3 times too large."}, "notes": ["The gradients are for atoms at rest. Vzz is the tensor's principal value of largest size. A coupling is the size of eQVzz/h, for the isotope's tabulated quadrupole moment Q (Stone, IAEA, INDC(NDS)-0833, 2021). A site's number counts its element's sites in the structure's order.", "The gradients are those of the magnetic state, whose order, uneven filling of the orbitals or slight distortion can give a site a gradient or an asymmetry that the structure's symmetry forbids. Where it makes a site's atoms differ, the largest is given. An NQR line leaves out the hyperfine field of that order, which would split it.", "The remaining notes are on the crystal's structure and ground state.", "r²SCAN puts the magnetic metals Cr, Fe and Co too low in energy beside many of their compounds, so one that has been made can seem unstable, most of all where that element is among its competing phases.", "r²SCAN can give a metal moments that are too large, or that the real one lacks, and can choose the wrong order."], "caution": "Some of these results are doubtful; see the notes after them.", "values": {"sites": {"Co": {"Vzz_1e21_V_per_m2": 3.04, "asymmetry": 0.93, "Vzz_axis": "along c", "isotope": "59Co", "quadrupole_coupling_size_MHz": 30.9, "highest_NQR_line_MHz": 6.0}, "Zn1": {"Vzz_1e21_V_per_m2": -8.63, "asymmetry": 0.73, "isotope": "67Zn", "quadrupole_coupling_size_MHz": 25.5, "highest_NQR_line_MHz": 7.04}, "Zn2": {"Vzz_1e21_V_per_m2": -3.96, "asymmetry": 0.03, "isotope": "67Zn", "quadrupole_coupling_size_MHz": 11.7, "highest_NQR_line_MHz": 3.51}, "Zn3": {"Vzz_1e21_V_per_m2": 3.91, "asymmetry": 0.75, "isotope": "67Zn", "quadrupole_coupling_size_MHz": 11.5, "highest_NQR_line_MHz": 3.18}}}, "structure": {"cell": {"a": 6.53, "b": 7.693, "c": 3.938}, "sites": [["Co", "2a", 0, 0, 0], ["Zn", "4e", 0.25, 0.25, 0], ["Zn", "4h", 0.3049, 0, 0.5], ["Zn", "4j", 0, 0.2039, 0.5]], "relaxed_in": "r²SCAN", "starting_structure": "a calculated one from the Alexandria database"}, "ground_state": {"method": "r²SCAN", "program": "dft", "energy_above_hull_meV_per_atom": 53, "magnetic_order": "antiferromagnetic"}, "notes_on_the_results": {"notes": ["At Co, a coarser mesh of k-points changes the gradient by 12%.", "By Löwdin's projections, Co's d orbitals hold 8.16 electrons, and dxy + dx²−y² − (dxz + dyz)/2 − dz² is +0.05, with z along the axis of Vzz. These counts move charge from anions to cations, so they compare only between sites with like neighbours, and to about 0.03 electron. A positive imbalance makes Vzz more positive, but uneven p orbitals, which aren't counted, often outweigh it.", "At Zn1, Zn2 and Zn3, a coarser mesh of k-points may change the gradient by up to a quarter, or by 0.04 × 10²¹ V/m² where it is small.", "Where the asymmetry is near 1, Vzz's sign and axis say little.", "The remaining notes are on the crystal's structure and ground state.", "The crystal's relaxation moved far from the starting structure.", "The crystal's relaxation began in space group Cmcm with 14 atoms in the primitive cell, and ended within 0.03 Å of the higher symmetry of space group Cmmm."]}, "run_times": {"this_property": ["r²SCAN single point with electric field gradients, 2 runs (28 atoms, spin-polarised): 2.7 min (128 k-points) and 4.6 min (256 k-points) on 16 vCPUs (AMD EPYC).", "r²SCAN single point (28 atoms, 240 k-points, spin-polarised): 4.9 min on 16 vCPUs (AMD EPYC).", "Together these used 3.3 vCPU-hours."]}}